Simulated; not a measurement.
{"formula": "SrGdAuSe3", "space_group": "Cmcm", "property": "orbital make-up of the electronic states", "method": {"name": "r²SCAN+rVV10, with Löwdin's projections of the states", "program": "our DFT code", "known_error": "In our tests on 61 crystals, our DFT code and VASP agreed within 0.05 eV on a centre and 1 point on a share nine times in ten, but another choice of orbitals often changes a share by 10 to 60% of itself, and typically moves a centre by 0.1 eV, or by 0.3 for an early metal's d and 0.7 for a metal's p."}, "notes": ["Our DFT code projects the states on free atoms' orbitals, made orthogonal by Löwdin's method, and our own script averages over energy, so counts and shares are approximate.", "A shell's centre is the mean energy of the middle 80% of its filled states, over all its element's atoms, and its marks are the means around their 10% and 90% points. Its count includes its share of the bonds, so a formally empty shell has one too.", "r²SCAN puts Gd's filled 4f states about 3 eV too high, and its empty ones too low.", "Energies are from the valence-band top, and states are counted down to −12 eV, or −17 for Gd 5d and Se 4p. A shell may have gaps between its marks, so its centre is a mean and needn't be a level. Weight in a distant band can pull a mark far out, and the centre too.", "The shares of the highest filled and the lowest empty state are means over any states that are degenerate with them. Those within 0.3 eV can differ, since a flatter band nearby can outweigh that state.", "The rest of the states lies in shells that aren't named, such as most elements' outer s, or in no orbital, as between the atoms. Most metals' empty p shells aren't projected on, so their neighbours' counts and shares take in part of that weight.", "The empty d shell of Sr is projected on for the shares, and not for the counts.", "The d shells of Sr and Gd are wide enough to take in part of the neighbours' states, so their weight in the filled states can be too high.", "These states are calculated without spin–orbit coupling, which would split Au 5d, Gd 4f and Se 4p.", "The remaining notes are on the crystal's structure and ground state.", "The gap in r²SCAN+rVV10 is typically 20 to 30% too narrow, by our tests.", "r²SCAN+rVV10 can choose the wrong magnetic order, or give one to a crystal that really has none."], "caution": "The crystal's structure or ground state is in some doubt; see the notes after the results.", "structure": {"cell": {"a": 4.142, "b": 13.745, "c": 10.665}, "sites": [["Sr", "4c", 0, 0.243, 0.25], ["Gd", "4a", 0, 0, 0], ["Au", "4c", 0, 0.5322, 0.25], ["Se", "4c", 0, 0.9105, 0.25], ["Se", "8f", 0, 0.3558, 0.5557]], "relaxed_in": "r²SCAN+rVV10", "starting_structure": "a calculated one from the Alexandria database"}, "values": {"filled_shells": {"Gd 5d": {"electrons_per_atom": 1.9, "centre_eV": null, "lower_mark_eV": null, "upper_mark_eV": -1.2}, "Gd 4f": {"electrons_per_atom": 7.1, "centre_eV": -5.09, "lower_mark_eV": -5.2, "upper_mark_eV": -4.9}, "Au 5d": {"electrons_per_atom": 9.6, "centre_eV": -3.99, "lower_mark_eV": -5.0, "upper_mark_eV": -1.4}, "Se 4p": {"electrons_per_atom": 4.9, "centre_eV": -2.65, "lower_mark_eV": -4.9, "upper_mark_eV": -0.8}}, "shares_within_0.3_eV_of_the_valence_band_top_percent": {"Se 4p": 71, "Au 5d": 19, "Sr 4d": 3, "Gd 4f": 3, "Gd 5d": 2, "the rest": 2}, "shares_within_0.3_eV_of_the_conduction_band_bottom_percent": {"Gd 5d": 54, "Sr 4d": 13, "Gd 4f": 11, "Se 4p": 8, "Au 5d": 2, "the rest": 12}, "shares_of_the_highest_filled_state_percent": {"Se 4p": 77, "Au 5d": 17, "Gd 4f": 3, "Sr 4d": 2, "the rest": 1}, "shares_of_the_lowest_empty_state_percent": {"Gd 5d": 59, "Sr 4d": 16, "Se 4p": 6, "Gd 4f": 6, "Au 5d": 4, "the rest": 9}}, "ground_state": {"method": "r²SCAN+rVV10", "program": "our DFT code", "energy_above_hull_meV_per_atom": 36, "magnetic_order": "antiferromagnetic", "kind_of_order_is_decided_in_this_method": false}, "notes_on_the_results": {"notes": ["Part of Gd 5d lies far down, among the s bands, which pull its lower mark down to −11.2 eV, and can pull its centre too, which comes out at −3.51 eV, so neither is given as a value.", "The remaining notes are on the crystal's structure and ground state.", "The magnetic order is undecided, since the lowest states are too close to rank with confidence.", "The gap depends on the order: in r²SCAN+rVV10 and on the same k-points, another state, with a net moment of 7.0 μB per formula unit, has a gap that is 0.15 eV narrower."]}, "run_times": {"this_property": ["Our DFT code, r²SCAN+rVV10 single point with density of states, 2 runs (12 atoms, 147 k-points, 1,176-point k-mesh for the density of states, spin-polarised): 83 s to 3.9 min each on 16 vCPUs.", "Of these, the runs added for the analysis of the shells (methods run: r²SCAN+rVV10) used 62 vCPU-minutes.", "Of these, the runs added for the analysis of the band edges (methods run: r²SCAN+rVV10) used 22 vCPU-minutes.", "A calculation may also rest on runs that weren't added for it."]}}